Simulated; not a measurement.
{"formula": "Zr2NiPdCu2In2", "space_group": "P-4m2", "property": "surface energy and work function", "of": {"face": "(0 0 1)", "termination": "half a plane of PdCu, with ZrIn at 1.67 Å beneath it as cut"}, "method": {"name": "r²SCAN on a slab", "program": "dft", "known_error": "In our r²SCAN tests, work functions were 0.2 eV too low on average and up to 0.7 (37 faces of 16 crystals), and five elements' mean surface energies within 21% of measurement; compounds' are untested."}, "notes": ["The slab has no spin, so any moment that Ni would take up at the face is left out.", "The surface stress is rough: in our test on one face of a metal, it went from 0.8 to 1.9 N/m with the mesh and the thickness.", "The cut leaves half of one plane on each side, and a face that ends in a whole plane can have very different values.", "The cut breaks 14.7 Pd–Cu (3.19 to 3.23 Å), 9.8 Cu–In (2.80 Å), 9.8 Pd–In (2.80 Å), 9.8 Zr–Cu (2.82 Å), 9.8 Zr–In (3.33 Å), 9.8 Zr–Pd (2.82 Å) and 4.9 Ni–Cu (3.23 Å) bonds per nm², for the two new faces together.", "The slab is bare and stoichiometric. A learned potential (PET-OMat) chose its cut and starting positions, from which r²SCAN relaxed it. A reconstruction may have been missed, and no other thickness was tried."], "structure": {"cell": {"a": 4.518, "c": 6.45}, "sites": [["Zr", "2g", 0, 0.5, 0.2393], ["Ni", "1a", 0, 0, 0], ["Pd", "1c", 0.5, 0.5, 0.5], ["Cu", "1b", 0.5, 0.5, 0], ["Cu", "1d", 0, 0, 0.5], ["In", "2g", 0, 0.5, 0.7555]], "relaxed_in": "r²SCAN", "starting_structure": "a calculated one from the Open Quantum Materials Database", "slab": {"atoms": 32, "thickness_A": 12.9, "surface_cell": {"a": 6.39, "b": 6.39, "gamma": 90.0}}}, "values": {"surface_energy_J_per_m2": 1.83, "work_function_eV": 4.18, "tensile_surface_stress_averaged_over_directions_N_per_m": 2.0, "outer_atoms_move_out_from_slab_middle_A": {"Pd": -0.15, "Cu": -0.24}}, "ground_state": {"method": "r²SCAN", "program": "dft", "energy_above_hull_meV_per_atom": 4, "magnetic_order": "none"}, "notes_on_the_results": {"notes": ["Another cut of this face gives 1.77 J/m², as the mean of its two sides.", "Another cut of this face gives 1.8 J/m², as the mean of its two sides."]}, "run_times": {"this_property": ["The learned potential PET-OMat, first guess at the structure, which DFT may not use (8 atoms): 6 s on 4 vCPUs (Intel Xeon).", "The learned potential PET-OMat, screening and relaxations of candidate slabs, 4 runs (at most 112 atoms): from 16 s (1 face) to 3.0 min (13 faces) on 16 vCPUs, summing to 4.1 min.", "r²SCAN relaxation in a fixed cell, 6 runs (cell with vacuum): from 38 s (16 atoms, 64 k-points, 3 steps) to 90 s (24 atoms, 40 k-points, 5 steps) on 16 vCPUs (Intel Xeon), summing to 6.5 min.", "r²SCAN single point, 8 runs: from 13 s (16 atoms, 891 k-points) to 68 s (24 atoms, 108 k-points, cell with vacuum) on 16 vCPUs, summing to 6.1 min.", "r²SCAN single point, 3 runs (8 atoms): from 62 s (1,584 k-points) to 2.5 min (1,512 k-points) on 4 vCPUs (Intel Xeon), summing to 5.2 min.", "Together these used 4.8 vCPU-hours.", "These runs were for 6 cuts of its faces together."]}}